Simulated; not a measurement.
{"material": "amorphous Be₀.₇La₀.₃O₁.₁₅ on GaN", "family": "amorphous insulators on GaN and silicon carbide", "design": {"channel": "GaN", "host": "Be", "guest": "La", "share": 0.3, "nitrogen": 0}, "what": "one periodic stack of amorphous Be₀.₇La₀.₃O₁.₁₅ and GaN(0001), with two interfaces", "formula": "Be42Ga120La18H18N120O78", "method": "Quenched from the melt with the learned potential PET-MAD, and partly relaxed in r²SCAN with the channel's inner planes held. The barriers use this stack's line-up, HSE06 edges for the channel, and dielectric-dependent PBE0 edges for the vibrating glass. The channel is two mirrored halves, whose backs are capped with hydrogen and face each other across a gap.", "check_against_measurements": {"summary": "Barriers for holes were compared with 18 photoemission values from three groups, mostly of simple oxides on GaN. A change of insulator within one group's values was 0.63 eV off, against 1.03 eV for predicting no change, but among the metal oxides alone it was hardly better than predicting no change. Barriers for electrons failed the same check (1.6 eV off, no better than no change), and oxynitrides, the interface's own dipole and the other properties are unchecked.", "properties": {"barrier for holes": {"bar": "missed, with an error in a change of 0.63 eV, where 0.5 was allowed and predicting no change gives 1.03", "least_change_taken_as_resolved": "0.65 eV"}}, "failed": {"barrier for electrons": "an error in a change of 1.63 eV, against a bar of 0.50 and 1.60 for predicting no change"}}, "known_limit": "Against 12 measured cases on GaN and SiC, ten of this method's conduction edges were within about 0.8 eV, as often high as low. MgO's was about 3 eV too low, and that of an oxide of Al and Ti 1.5 eV too high. So a change in the barrier for electrons between insulators was no better than predicting none.", "caveats": ["By our own rule, a cell is partly crystallised if its cations' strongest Bragg peak is over half a perfect crystal's. Glassy ones have 0.15 to 0.4 of it, and some lie between.", "The hybrid's gaps of these glasses can miss those of real films by about 2 eV either way. Silica's is 9.9 eV against a measured 8.9 (Afanas'ev and Stesmans, 2000), and MgO's barriers on GaN are 2.3 eV for holes and 0.1 for electrons, against a measured 1.2 and 2.8 (Supardan and colleagues, 2019)."], "quench_ps": 13.8, "partly_crystallised": false, "strongest_bragg_peak_of_the_cations": 0.149, "barriers_ev": {"electrons": 2.277, "holes": 1.146}, "r2scan_gap_at_one_k_point_ev": 2.008, "largest_force_left_ev_angstrom": 0.053, "structure_from_learned_potential": {"lattice_angstrom": [[9.567, 5.524, 0.0], [-9.567, 5.524, 0.0], [0.0, 0.0, 45.47]], "sites_fractional": [["Ga", 0.9845, 0.4856, 0.6172], ["Ga", 0.1693, 0.8391, 0.6194], ["Ga", 1.0, 0.0014, 0.6159], ["Ga", 0.1562, 0.3255, 0.6192], ["Ga", 0.3322, 0.6666, 0.6087], ["Ga", 0.3365, 0.1689, 0.6178], ["Ga", 0.501, 0.5023, 0.619], ["Ga", 0.6628, 0.8321, 0.6173], ["Ga", 0.5011, 0.0061, 0.6171], ["Ga", 0.6634, 0.3344, 0.6177], ["Ga", 0.8431, 0.6745, 0.618], ["Ga", 0.8294, 0.1602, 0.6153], ["N", 0.1595, 0.6614, 0.6055], ["N", 0.3336, 0.0006, 0.6031], ["N", 0.17, 0.1692, 0.6031], ["N", 0.3285, 0.4958, 0.6044], ["N", 0.4966, 0.8361, 0.6017], ["N", 0.5, 0.3378, 0.6029], ["N", 0.6689, 0.668, 0.6043], ["N", 0.8295, 0.9944, 0.6017], ["N", 0.6681, 0.1708, 0.6022], ["N", 0.8293, 0.5011, 0.603], ["N", 0.0063, 0.8379, 0.6026], ["N", 0.9963, 0.3285, 0.6024], ["Ga", 0.1633, 0.6664, 0.5599], ["Ga", 0.3333, 0.0002, 0.5604], ["Ga", 0.1676, 0.167, 0.5604], ["Ga", 0.3328, 0.4965, 0.5598], ["Ga", 0.502, 0.8361, 0.5588], ["Ga", 0.5002, 0.3337, 0.5603], ["Ga", 0.6673, 0.6668, 0.5609], ["Ga", 0.8331, 0.9992, 0.5595], ["Ga", 0.6671, 0.1679, 0.5598], ["Ga", 0.8318, 0.4998, 0.5602], ["Ga", 0.0007, 0.834, 0.5601], ["Ga", 0.9999, 0.3326, 0.5598], ["N", 0.0, 0.5, 0.5459], ["N", 0.1667, 0.8333, 0.5459], ["N", 0.0, 0.0, 0.5459], ["N", 0.1667, 0.3333, 0.5459], ["N", 0.3333, 0.6667, 0.5459], ["N", 0.3333, 0.1667, 0.5459], ["N", 0.5, 0.5, 0.5459], ["N", 0.6667, 0.8333, 0.5459], ["N", 0.5, 0.0, 0.5459], ["N", 0.6667, 0.3333, 0.5459], ["N", 0.8333, 0.6667, 0.5459], ["N", 0.8333, 0.1667, 0.5459], ["Ga", 0.0, 0.5, 0.5028], ["Ga", 0.1667, 0.8333, 0.5028], ["Ga", 0.0, 0.0, 0.5028], ["Ga", 0.1667, 0.3333, 0.5028], ["Ga", 0.3333, 0.6667, 0.5028], ["Ga", 0.3333, 0.1667, 0.5028], ["Ga", 0.5, 0.5, 0.5028], ["Ga", 0.6667, 0.8333, 0.5028], ["Ga", 0.5, 0.0, 0.5028], ["Ga", 0.6667, 0.3333, 0.5028], ["Ga", 0.8333, 0.6667, 0.5028], ["Ga", 0.8333, 0.1667, 0.5028], ["N", 0.1667, 0.6667, 0.4887], ["N", 0.3333, 1.0, 0.4887], ["N", 0.1667, 0.1667, 0.4887], ["N", 0.3333, 0.5, 0.4887], ["N", 0.5, 0.8333, 0.4887], ["N", 0.5, 0.3333, 0.4887], ["N", 0.6667, 0.6667, 0.4887], ["N", 0.8333, 1.0, 0.4887], ["N", 0.6667, 0.1667, 0.4887], ["N", 0.8333, 0.5, 0.4887], ["N", 0.0, 0.8333, 0.4887], ["N", 1.0, 0.3333, 0.4887], ["Ga", 0.1667, 0.6667, 0.4457], ["Ga", 0.3333, 1.0, 0.4457], ["Ga", 0.1667, 0.1667, 0.4457], ["Ga", 0.3333, 0.5, 0.4457], ["Ga", 0.5, 0.8333, 0.4457], ["Ga", 0.5, 0.3333, 0.4457], ["Ga", 0.6667, 0.6667, 0.4457], ["Ga", 0.8333, 1.0, 0.4457], ["Ga", 0.6667, 0.1667, 0.4457], ["Ga", 0.8333, 0.5, 0.4457], ["Ga", 0.0, 0.8333, 0.4457], ["Ga", 1.0, 0.3333, 0.4457], ["N", 0.0, 0.5, 0.4316], ["N", 0.1667, 0.8333, 0.4316], ["N", 0.0, 0.0, 0.4316], ["N", 0.1667, 0.3333, 0.4316], ["N", 0.3333, 0.6667, 0.4316], ["N", 0.3333, 0.1667, 0.4316], ["N", 0.5, 0.5, 0.4316], ["N", 0.6667, 0.8333, 0.4316], ["N", 0.5, 0.0, 0.4316], ["N", 0.6667, 0.3333, 0.4316], ["N", 0.8333, 0.6667, 0.4316], ["N", 0.8333, 0.1667, 0.4316], ["Ga", 0.0, 0.5, 0.3886], ["Ga", 0.1667, 0.8333, 0.3886], ["Ga", 0.0, 0.0, 0.3886], ["Ga", 0.1667, 0.3333, 0.3886], ["Ga", 0.3333, 0.6667, 0.3886], ["Ga", 0.3333, 0.1667, 0.3886], ["Ga", 0.5, 0.5, 0.3886], ["Ga", 0.6667, 0.8333, 0.3886], ["Ga", 0.5, 0.0, 0.3886], ["Ga", 0.6667, 0.3333, 0.3886], ["Ga", 0.8333, 0.6667, 0.3886], ["Ga", 0.8333, 0.1667, 0.3886], ["N", 0.1667, 0.6667, 0.3745], ["N", 0.3333, 1.0, 0.3745], ["N", 0.1667, 0.1667, 0.3745], ["N", 0.3333, 0.5, 0.3745], ["N", 0.5, 0.8333, 0.3745], ["N", 0.5, 0.3333, 0.3745], ["N", 0.6667, 0.6667, 0.3745], ["N", 0.8333, 1.0, 0.3745], ["N", 0.6667, 0.1667, 0.3745], ["N", 0.8333, 0.5, 0.3745], ["N", 0.0, 0.8333, 0.3745], ["N", 1.0, 0.3333, 0.3745], ["H", 0.3333, 1.0, 0.3521], ["H", 0.1667, 0.1667, 0.3521], ["H", 0.3333, 0.5, 0.3521], ["H", 0.5, 0.8333, 0.3521], ["H", 0.6667, 0.6667, 0.3521], ["H", 0.6667, 0.1667, 0.3521], ["H", 0.8333, 0.5, 0.3521], ["H", 0.0, 0.8333, 0.3521], ["H", 1.0, 0.3333, 0.3521], ["Ga", 0.0082, 0.5015, 0.9977], ["Ga", 0.1711, 0.8363, 0.001], ["Ga", 0.0074, 0.0115, 0.9937], ["Ga", 0.1741, 0.3357, 0.0019], ["Ga", 0.3405, 0.6632, 0.0014], ["Ga", 0.3383, 0.1645, 1.0], ["Ga", 0.5018, 0.4951, 0.0038], ["Ga", 0.6682, 0.8399, 0.9999], ["Ga", 0.4985, 0.9959, 0.0014], ["Ga", 0.6678, 0.334, 0.0028], ["Ga", 0.8305, 0.6693, 0.0011], ["Ga", 0.8351, 0.173, 0.0012], ["N", 0.1716, 0.6666, 0.0131], ["N", 0.3354, 0.0002, 0.0157], ["N", 0.1705, 0.165, 0.013], ["N", 0.3371, 0.4987, 0.0166], ["N", 0.5024, 0.8327, 0.0155], ["N", 0.5009, 0.3295, 0.0163], ["N", 0.6648, 0.6702, 0.0146], ["N", 0.8398, 0.0051, 0.0118], ["N", 0.6652, 0.1644, 0.0149], ["N", 0.8404, 0.5037, 0.0132], ["N", 0.001, 0.8401, 0.0119], ["N", 0.0056, 0.3364, 0.014], ["Ga", 0.1672, 0.6664, 0.0567], ["Ga", 0.3338, 0.0003, 0.0577], ["Ga", 0.1667, 0.1652, 0.0564], ["Ga", 0.3335, 0.5, 0.0585], ["Ga", 0.5004, 0.8332, 0.0577], ["Ga", 0.4994, 0.3319, 0.0583], ["Ga", 0.6664, 0.6677, 0.0575], ["Ga", 0.8353, 0.0006, 0.0561], ["Ga", 0.666, 0.1657, 0.0576], ["Ga", 0.8353, 0.5009, 0.0568], ["Ga", 0.0006, 0.8358, 0.056], ["Ga", 0.001, 0.3345, 0.0571], ["N", 0.0, 0.5, 0.0712], ["N", 0.1667, 0.8333, 0.0712], ["N", 0.0, 0.0, 0.0712], ["N", 0.1667, 0.3333, 0.0712], ["N", 0.3333, 0.6667, 0.0712], ["N", 0.3333, 0.1667, 0.0712], ["N", 0.5, 0.5, 0.0712], ["N", 0.6667, 0.8333, 0.0712], ["N", 0.5, 0.0, 0.0712], ["N", 0.6667, 0.3333, 0.0712], ["N", 0.8333, 0.6667, 0.0712], ["N", 0.8333, 0.1667, 0.0712], ["Ga", 0.0, 0.5, 0.1142], ["Ga", 0.1667, 0.8333, 0.1142], ["Ga", 0.0, 0.0, 0.1142], ["Ga", 0.1667, 0.3333, 0.1142], ["Ga", 0.3333, 0.6667, 0.1142], ["Ga", 0.3333, 0.1667, 0.1142], ["Ga", 0.5, 0.5, 0.1142], ["Ga", 0.6667, 0.8333, 0.1142], ["Ga", 0.5, 0.0, 0.1142], ["Ga", 0.6667, 0.3333, 0.1142], ["Ga", 0.8333, 0.6667, 0.1142], ["Ga", 0.8333, 0.1667, 0.1142], ["N", 0.1667, 0.6667, 0.1283], ["N", 0.3333, 1.0, 0.1283], ["N", 0.1667, 0.1667, 0.1283], ["N", 0.3333, 0.5, 0.1283], ["N", 0.5, 0.8333, 0.1283], ["N", 0.5, 0.3333, 0.1283], ["N", 0.6667, 0.6667, 0.1283], ["N", 0.8333, 1.0, 0.1283], ["N", 0.6667, 0.1667, 0.1283], ["N", 0.8333, 0.5, 0.1283], ["N", 0.0, 0.8333, 0.1283], ["N", 1.0, 0.3333, 0.1283], ["Ga", 0.1667, 0.6667, 0.1714], ["Ga", 0.3333, 1.0, 0.1714], ["Ga", 0.1667, 0.1667, 0.1714], ["Ga", 0.3333, 0.5, 0.1714], ["Ga", 0.5, 0.8333, 0.1714], ["Ga", 0.5, 0.3333, 0.1714], ["Ga", 0.6667, 0.6667, 0.1714], ["Ga", 0.8333, 1.0, 0.1714], ["Ga", 0.6667, 0.1667, 0.1714], ["Ga", 0.8333, 0.5, 0.1714], ["Ga", 0.0, 0.8333, 0.1714], ["Ga", 1.0, 0.3333, 0.1714], ["N", 0.0, 0.5, 0.1854], ["N", 0.1667, 0.8333, 0.1854], ["N", 0.0, 0.0, 0.1854], ["N", 0.1667, 0.3333, 0.1854], ["N", 0.3333, 0.6667, 0.1854], ["N", 0.3333, 0.1667, 0.1854], ["N", 0.5, 0.5, 0.1854], ["N", 0.6667, 0.8333, 0.1854], ["N", 0.5, 0.0, 0.1854], ["N", 0.6667, 0.3333, 0.1854], ["N", 0.8333, 0.6667, 0.1854], ["N", 0.8333, 0.1667, 0.1854], ["Ga", 0.0, 0.5, 0.2285], ["Ga", 0.1667, 0.8333, 0.2285], ["Ga", 0.0, 0.0, 0.2285], ["Ga", 0.1667, 0.3333, 0.2285], ["Ga", 0.3333, 0.6667, 0.2285], ["Ga", 0.3333, 0.1667, 0.2285], ["Ga", 0.5, 0.5, 0.2285], ["Ga", 0.6667, 0.8333, 0.2285], ["Ga", 0.5, 0.0, 0.2285], ["Ga", 0.6667, 0.3333, 0.2285], ["Ga", 0.8333, 0.6667, 0.2285], ["Ga", 0.8333, 0.1667, 0.2285], ["N", 0.1667, 0.6667, 0.2426], ["N", 0.3333, 1.0, 0.2426], ["N", 0.1667, 0.1667, 0.2426], ["N", 0.3333, 0.5, 0.2426], ["N", 0.5, 0.8333, 0.2426], ["N", 0.5, 0.3333, 0.2426], ["N", 0.6667, 0.6667, 0.2426], ["N", 0.8333, 1.0, 0.2426], ["N", 0.6667, 0.1667, 0.2426], ["N", 0.8333, 0.5, 0.2426], ["N", 0.0, 0.8333, 0.2426], ["N", 1.0, 0.3333, 0.2426], ["H", 0.3333, 1.0, 0.265], ["H", 0.1667, 0.1667, 0.265], ["H", 0.3333, 0.5, 0.265], ["H", 0.5, 0.8333, 0.265], ["H", 0.6667, 0.6667, 0.265], ["H", 0.6667, 0.1667, 0.265], ["H", 0.8333, 0.5, 0.265], ["H", 0.0, 0.8333, 0.265], ["H", 1.0, 0.3333, 0.265], ["O", 0.4886, 0.3071, 0.9152], ["Be", 0.0585, 0.0074, 0.7773], ["O", 0.4904, 0.7698, 0.7574], ["Be", 0.4449, 0.844, 0.8237], ["O", 0.2546, 0.1225, 0.7118], ["Be", 0.6996, 0.6165, 0.8268], ["O", 0.7508, 0.0834, 0.7945], ["Be", 0.1614, 0.2643, 0.7632], ["O", 0.0819, 0.7262, 0.7216], ["La", 0.8077, 0.0689, 0.9208], ["O", 0.229, 0.5124, 0.8562], ["Be", 0.7416, 0.2858, 0.9475], ["Be", 0.9651, 0.8818, 0.8175], ["O", 0.54, 0.0448, 0.6567], ["Be", 0.7424, 0.3734, 0.7485], ["Be", 0.1301, 0.242, 0.9393], ["Be", 0.3782, 0.349, 0.9016], ["O", 0.0807, 0.9153, 0.9058], ["O", 0.4913, 0.4558, 0.9634], ["Be", 0.461, 0.9449, 0.9095], ["O", 0.7494, 0.1399, 0.8536], ["O", 0.3757, 0.1515, 0.9601], ["Be", 0.9733, 0.1386, 0.6687], ["O", 0.1855, 0.836, 0.6596], ["Be", 0.6408, 0.3204, 0.8045], ["Be", 0.2014, 0.4938, 0.7334], ["O", 0.7835, 0.8113, 0.7054], ["Be", 0.9431, 0.0727, 0.739], ["Be", 0.2192, 0.5703, 0.8256], ["O", 0.3324, 0.9667, 0.7418], ["O", 0.5083, 0.2748, 0.8251], ["O", 0.2298, 0.199, 0.9165], ["Be", 0.6262, 0.0086, 0.8646], ["O", 0.7597, 0.7042, 0.7613], ["O", 0.9511, 0.4491, 0.6574], ["La", 0.3224, 0.0562, 0.7958], ["O", 0.6497, 0.8613, 0.9587], ["O", 0.8206, 0.1243, 0.6556], ["O", 0.5704, 0.6044, 0.8109], ["O", 0.0214, 0.0693, 0.9527], ["Be", 0.3366, 0.9751, 0.9509], ["O", 0.8142, 0.4803, 0.7221], ["Be", 0.3549, 0.1573, 0.9238], ["O", 0.4488, 0.9276, 0.7966], ["O", 0.203, 0.1654, 0.7768], ["O", 0.2222, 0.7201, 0.7677], ["O", 0.6559, 0.9849, 0.701], ["La", 0.9857, 0.6997, 0.9336], ["Be", 0.3864, 0.2656, 0.8446], ["Be", 0.7868, 0.9658, 0.7087], ["La", 0.7258, 0.3345, 0.8734], ["La", 0.7858, 0.2667, 0.6889], ["La", 0.0398, 0.6799, 0.8517], ["O", 0.8476, 0.7051, 0.8141], ["Be", 0.8619, 0.6756, 0.78], ["O", 0.0423, 0.3013, 0.921], ["La", 0.5895, 0.033, 0.7485], ["O", 0.801, 0.6778, 0.9615], ["Be", 0.4789, 0.8167, 0.9501], ["O", 0.9433, 0.6017, 0.7708], ["O", 0.7938, 0.7902, 0.8967], ["La", 0.4698, 0.6134, 0.8565], ["O", 0.5194, 0.5146, 0.7178], ["O", 0.6144, 0.8383, 0.6554], ["O", 0.2155, 0.3583, 0.9625], ["O", 0.2586, 0.4093, 0.7505], ["Be", 0.9483, 0.399, 0.8255], ["La", 0.5196, 0.7176, 0.7006], ["O", 0.6242, 0.3477, 0.7712], ["O", 0.3595, 0.6856, 0.8132], ["O", 0.0266, 0.5042, 0.956], ["Be", 0.0822, 0.6148, 0.7817], ["O", 0.1863, 0.8572, 0.9612], ["O", 0.9965, 0.209, 0.7612], ["O", 0.9718, 0.2638, 0.819], ["Be", 0.5015, 0.1674, 0.6698], ["O", 0.3502, 0.0008, 0.9152], ["Be", 0.646, 0.9883, 0.6659], ["O", 0.2792, 0.572, 0.7049], ["La", 0.7074, 0.5513, 0.686], ["O", 0.7763, 0.3318, 0.817], ["Be", 0.946, 0.3134, 0.7493], ["O", 0.6484, 0.3259, 0.6589], ["Be", 0.7845, 0.1854, 0.821], ["Be", 0.9657, 0.5769, 0.7373], ["Be", 0.3718, 0.7621, 0.7796], ["Be", 0.3617, 0.4701, 0.9516], ["La", 0.6872, 0.8478, 0.7922], ["Be", 0.3688, 0.088, 0.7186], ["Be", 0.218, 0.8971, 0.8941], ["O", 0.0805, 0.5437, 0.8113], ["La", 0.0547, 0.9197, 0.6928], ["Be", 0.1608, 0.9903, 0.8516], ["O", 0.3852, 0.6447, 0.9621], ["O", 0.9526, 0.4391, 0.8595], ["La", 0.2214, 0.5739, 0.9152], ["O", 0.9928, 0.9567, 0.7449], ["O", 0.2401, 0.9141, 0.8586], ["O", 0.8674, 0.5989, 0.8891], ["O", 0.389, 0.4926, 0.9159], ["Be", 0.8278, 0.8348, 0.7397], ["O", 0.6043, 0.0427, 0.8969], ["O", 0.0012, 0.0212, 0.6556], ["Be", 0.2113, 0.8109, 0.7432], ["O", 0.8838, 0.6935, 0.6575], ["La", 0.3099, 0.3231, 0.6881], ["O", 0.374, 0.3654, 0.8666], ["O", 0.4602, 0.9461, 0.962], ["O", 0.3691, 0.1779, 0.6575], ["O", 0.5211, 0.1656, 0.7061], ["Be", 0.5144, 0.3243, 0.9498], ["Be", 0.7802, 0.6617, 0.88], ["O", 0.9354, 0.9992, 0.8013], ["O", 0.1593, 0.7267, 0.8986], ["La", 0.1275, 0.6285, 0.6806], ["La", 0.6268, 0.6683, 0.9335], ["O", 0.497, 0.5143, 0.6593], ["O", 0.4394, 0.7946, 0.9161], ["O", 0.094, 0.9025, 0.7975], ["O", 0.046, 0.4644, 0.7379], ["O", 0.776, 0.9577, 0.7455], ["O", 0.8276, 0.2195, 0.9622], ["O", 0.2352, 0.1401, 0.8404], ["O", 0.6526, 0.3334, 0.9623], ["O", 0.9401, 0.1057, 0.7042], ["La", 0.0997, 0.253, 0.8594], ["Be", 0.9187, 0.1383, 0.7942], ["La", 0.5, 0.4811, 0.7653], ["Be", 0.9523, 0.3542, 0.9386], ["O", 0.9964, 0.8962, 0.8519], ["Be", 0.95, 0.9083, 0.8843], ["O", 0.1181, 0.295, 0.6594], ["O", 0.7889, 0.2599, 0.7444], ["O", 0.6651, 0.5758, 0.8588], ["Be", 0.0851, 0.0518, 0.9176], ["O", 0.5465, 0.8669, 0.8484], ["O", 0.9758, 0.0598, 0.8929], ["O", 0.8191, 0.3274, 0.9185]]}, "structure_after_r2scan": {"lattice_angstrom": [[9.567, 5.524, 0.0], [-9.567, 5.524, 0.0], [0.0, 0.0, 45.47]], "sites_fractional": [["Ga", 0.9848, 0.4849, 0.6175], ["Ga", 0.1685, 0.8372, 0.6192], ["Ga", 0.9988, 0.9993, 0.616], ["Ga", 0.1549, 0.3231, 0.6192], ["Ga", 0.3328, 0.6662, 0.6091], ["Ga", 0.3363, 0.1673, 0.6178], ["Ga", 0.5008, 0.5003, 0.6191], ["Ga", 0.6606, 0.8303, 0.6178], ["Ga", 0.4999, 0.0045, 0.617], ["Ga", 0.6633, 0.3325, 0.6179], ["Ga", 0.8413, 0.6725, 0.618], ["Ga", 0.8283, 0.1585, 0.6156], ["N", 0.1594, 0.66, 0.6051], ["N", 0.3327, 0.9991, 0.6029], ["N", 0.169, 0.1673, 0.603], ["N", 0.3282, 0.4946, 0.6046], ["N", 0.4965, 0.8356, 0.6015], ["N", 0.5003, 0.3363, 0.6028], ["N", 0.6676, 0.6671, 0.6043], ["N", 0.8282, 0.9925, 0.6019], ["N", 0.6674, 0.1691, 0.6022], ["N", 0.8291, 0.4996, 0.6031], ["N", 0.0049, 0.8359, 0.6026], ["N", 0.9953, 0.3271, 0.6024], ["Ga", 0.1633, 0.6661, 0.5601], ["Ga", 0.3333, 0.0002, 0.5604], ["Ga", 0.1676, 0.1668, 0.5605], ["Ga", 0.3327, 0.4963, 0.5601], ["Ga", 0.502, 0.8362, 0.5589], ["Ga", 0.5004, 0.3336, 0.5605], ["Ga", 0.6673, 0.6668, 0.561], ["Ga", 0.8328, 0.9988, 0.5598], ["Ga", 0.6671, 0.1678, 0.5599], ["Ga", 0.8317, 0.4997, 0.5604], ["Ga", 0.0005, 0.8338, 0.5602], ["Ga", 0.9997, 0.3323, 0.56], ["N", 0.0, 0.5, 0.5459], ["N", 0.1667, 0.8333, 0.5459], ["N", 0.0, 0.0, 0.5459], ["N", 0.1667, 0.3333, 0.5459], ["N", 0.3333, 0.6667, 0.5459], ["N", 0.3333, 0.1667, 0.5459], ["N", 0.5, 0.5, 0.5459], ["N", 0.6667, 0.8333, 0.5459], ["N", 0.5, 0.0, 0.5459], ["N", 0.6667, 0.3333, 0.5459], ["N", 0.8333, 0.6667, 0.5459], ["N", 0.8333, 0.1667, 0.5459], ["Ga", 0.0, 0.5, 0.5028], ["Ga", 0.1667, 0.8333, 0.5028], ["Ga", 0.0, 0.0, 0.5028], ["Ga", 0.1667, 0.3333, 0.5028], ["Ga", 0.3333, 0.6667, 0.5028], ["Ga", 0.3333, 0.1667, 0.5028], ["Ga", 0.5, 0.5, 0.5028], ["Ga", 0.6667, 0.8333, 0.5028], ["Ga", 0.5, 0.0, 0.5028], ["Ga", 0.6667, 0.3333, 0.5028], ["Ga", 0.8333, 0.6667, 0.5028], ["Ga", 0.8333, 0.1667, 0.5028], ["N", 0.1667, 0.6667, 0.4887], ["N", 0.3333, 1.0, 0.4887], ["N", 0.1667, 0.1667, 0.4887], ["N", 0.3333, 0.5, 0.4887], ["N", 0.5, 0.8333, 0.4887], ["N", 0.5, 0.3333, 0.4887], ["N", 0.6667, 0.6667, 0.4887], ["N", 0.8333, 1.0, 0.4887], ["N", 0.6667, 0.1667, 0.4887], ["N", 0.8333, 0.5, 0.4887], ["N", 0.0, 0.8333, 0.4887], ["N", 1.0, 0.3333, 0.4887], ["Ga", 0.1667, 0.6667, 0.4457], ["Ga", 0.3333, 1.0, 0.4457], ["Ga", 0.1667, 0.1667, 0.4457], ["Ga", 0.3333, 0.5, 0.4457], ["Ga", 0.5, 0.8333, 0.4457], ["Ga", 0.5, 0.3333, 0.4457], ["Ga", 0.6667, 0.6667, 0.4457], ["Ga", 0.8333, 1.0, 0.4457], ["Ga", 0.6667, 0.1667, 0.4457], ["Ga", 0.8333, 0.5, 0.4457], ["Ga", 0.0, 0.8333, 0.4457], ["Ga", 1.0, 0.3333, 0.4457], ["N", 0.0, 0.5, 0.4316], ["N", 0.1667, 0.8333, 0.4316], ["N", 0.0, 0.0, 0.4316], ["N", 0.1667, 0.3333, 0.4316], ["N", 0.3333, 0.6667, 0.4316], ["N", 0.3333, 0.1667, 0.4316], ["N", 0.5, 0.5, 0.4316], ["N", 0.6667, 0.8333, 0.4316], ["N", 0.5, 0.0, 0.4316], ["N", 0.6667, 0.3333, 0.4316], ["N", 0.8333, 0.6667, 0.4316], ["N", 0.8333, 0.1667, 0.4316], ["Ga", 0.0, 0.5, 0.3886], ["Ga", 0.1667, 0.8333, 0.3886], ["Ga", 0.0, 0.0, 0.3886], ["Ga", 0.1667, 0.3333, 0.3886], ["Ga", 0.3333, 0.6667, 0.3886], ["Ga", 0.3333, 0.1667, 0.3886], ["Ga", 0.5, 0.5, 0.3886], ["Ga", 0.6667, 0.8333, 0.3886], ["Ga", 0.5, 0.0, 0.3886], ["Ga", 0.6667, 0.3333, 0.3886], ["Ga", 0.8333, 0.6667, 0.3886], ["Ga", 0.8333, 0.1667, 0.3886], ["N", 0.1667, 0.6667, 0.3745], ["N", 0.3333, 1.0, 0.3745], ["N", 0.1667, 0.1667, 0.3745], ["N", 0.3333, 0.5, 0.3745], ["N", 0.5, 0.8333, 0.3745], ["N", 0.5, 0.3333, 0.3745], ["N", 0.6667, 0.6667, 0.3745], ["N", 0.8333, 1.0, 0.3745], ["N", 0.6667, 0.1667, 0.3745], ["N", 0.8333, 0.5, 0.3745], ["N", 0.0, 0.8333, 0.3745], ["N", 1.0, 0.3333, 0.3745], ["H", 0.3333, 1.0, 0.3521], ["H", 0.1667, 0.1667, 0.3521], ["H", 0.3333, 0.5, 0.3521], ["H", 0.5, 0.8333, 0.3521], ["H", 0.6667, 0.6667, 0.3521], ["H", 0.6667, 0.1667, 0.3521], ["H", 0.8333, 0.5, 0.3521], ["H", 0.0, 0.8333, 0.3521], ["H", 1.0, 0.3333, 0.3521], ["Ga", 0.0063, 0.4992, 0.9976], ["Ga", 0.1701, 0.8363, 0.001], ["Ga", 0.0059, 0.0109, 0.9937], ["Ga", 0.1739, 0.336, 0.0009], ["Ga", 0.3399, 0.6679, 0.0008], ["Ga", 0.3366, 0.1636, 0.9999], ["Ga", 0.4991, 0.4936, 0.0029], ["Ga", 0.6671, 0.8428, 0.9996], ["Ga", 0.4989, 0.999, 0.0013], ["Ga", 0.667, 0.3341, 0.0024], ["Ga", 0.8286, 0.6711, 0.001], ["Ga", 0.8346, 0.1712, 0.0009], ["N", 0.1689, 0.6658, 0.0132], ["N", 0.3347, 0.0006, 0.0157], ["N", 0.1701, 0.1662, 0.0129], ["N", 0.3363, 0.5007, 0.0154], ["N", 0.502, 0.8359, 0.0157], ["N", 0.4999, 0.3294, 0.0161], ["N", 0.6614, 0.6698, 0.0141], ["N", 0.8395, 0.0048, 0.0123], ["N", 0.6664, 0.1662, 0.015], ["N", 0.8391, 0.5043, 0.0128], ["N", 0.0002, 0.8402, 0.0121], ["N", 0.0055, 0.3356, 0.0137], ["Ga", 0.1668, 0.6662, 0.0565], ["Ga", 0.3338, 0.0004, 0.0577], ["Ga", 0.1666, 0.1654, 0.0562], ["Ga", 0.3334, 0.5003, 0.0577], ["Ga", 0.5004, 0.8336, 0.0577], ["Ga", 0.4993, 0.3319, 0.0581], ["Ga", 0.6656, 0.6676, 0.0572], ["Ga", 0.8351, 0.0005, 0.0561], ["Ga", 0.6661, 0.1658, 0.0575], ["Ga", 0.8352, 0.5011, 0.0566], ["Ga", 0.0004, 0.8359, 0.0559], ["Ga", 0.0011, 0.3343, 0.0569], ["N", 0.0, 0.5, 0.0712], ["N", 0.1667, 0.8333, 0.0712], ["N", 0.0, 0.0, 0.0712], ["N", 0.1667, 0.3333, 0.0712], ["N", 0.3333, 0.6667, 0.0712], ["N", 0.3333, 0.1667, 0.0712], ["N", 0.5, 0.5, 0.0712], ["N", 0.6667, 0.8333, 0.0712], ["N", 0.5, 0.0, 0.0712], ["N", 0.6667, 0.3333, 0.0712], ["N", 0.8333, 0.6667, 0.0712], ["N", 0.8333, 0.1667, 0.0712], ["Ga", 0.0, 0.5, 0.1142], ["Ga", 0.1667, 0.8333, 0.1142], ["Ga", 0.0, 0.0, 0.1142], ["Ga", 0.1667, 0.3333, 0.1142], ["Ga", 0.3333, 0.6667, 0.1142], ["Ga", 0.3333, 0.1667, 0.1142], ["Ga", 0.5, 0.5, 0.1142], ["Ga", 0.6667, 0.8333, 0.1142], ["Ga", 0.5, 0.0, 0.1142], ["Ga", 0.6667, 0.3333, 0.1142], ["Ga", 0.8333, 0.6667, 0.1142], ["Ga", 0.8333, 0.1667, 0.1142], ["N", 0.1667, 0.6667, 0.1283], ["N", 0.3333, 1.0, 0.1283], ["N", 0.1667, 0.1667, 0.1283], ["N", 0.3333, 0.5, 0.1283], ["N", 0.5, 0.8333, 0.1283], ["N", 0.5, 0.3333, 0.1283], ["N", 0.6667, 0.6667, 0.1283], ["N", 0.8333, 1.0, 0.1283], ["N", 0.6667, 0.1667, 0.1283], ["N", 0.8333, 0.5, 0.1283], ["N", 0.0, 0.8333, 0.1283], ["N", 1.0, 0.3333, 0.1283], ["Ga", 0.1667, 0.6667, 0.1714], ["Ga", 0.3333, 1.0, 0.1714], ["Ga", 0.1667, 0.1667, 0.1714], ["Ga", 0.3333, 0.5, 0.1714], ["Ga", 0.5, 0.8333, 0.1714], ["Ga", 0.5, 0.3333, 0.1714], ["Ga", 0.6667, 0.6667, 0.1714], ["Ga", 0.8333, 1.0, 0.1714], ["Ga", 0.6667, 0.1667, 0.1714], ["Ga", 0.8333, 0.5, 0.1714], ["Ga", 0.0, 0.8333, 0.1714], ["Ga", 1.0, 0.3333, 0.1714], ["N", 0.0, 0.5, 0.1854], ["N", 0.1667, 0.8333, 0.1854], ["N", 0.0, 0.0, 0.1854], ["N", 0.1667, 0.3333, 0.1854], ["N", 0.3333, 0.6667, 0.1854], ["N", 0.3333, 0.1667, 0.1854], ["N", 0.5, 0.5, 0.1854], ["N", 0.6667, 0.8333, 0.1854], ["N", 0.5, 0.0, 0.1854], ["N", 0.6667, 0.3333, 0.1854], ["N", 0.8333, 0.6667, 0.1854], ["N", 0.8333, 0.1667, 0.1854], ["Ga", 0.0, 0.5, 0.2285], ["Ga", 0.1667, 0.8333, 0.2285], ["Ga", 0.0, 0.0, 0.2285], ["Ga", 0.1667, 0.3333, 0.2285], ["Ga", 0.3333, 0.6667, 0.2285], ["Ga", 0.3333, 0.1667, 0.2285], ["Ga", 0.5, 0.5, 0.2285], ["Ga", 0.6667, 0.8333, 0.2285], ["Ga", 0.5, 0.0, 0.2285], ["Ga", 0.6667, 0.3333, 0.2285], ["Ga", 0.8333, 0.6667, 0.2285], ["Ga", 0.8333, 0.1667, 0.2285], ["N", 0.1667, 0.6667, 0.2426], ["N", 0.3333, 1.0, 0.2426], ["N", 0.1667, 0.1667, 0.2426], ["N", 0.3333, 0.5, 0.2426], ["N", 0.5, 0.8333, 0.2426], ["N", 0.5, 0.3333, 0.2426], ["N", 0.6667, 0.6667, 0.2426], ["N", 0.8333, 1.0, 0.2426], ["N", 0.6667, 0.1667, 0.2426], ["N", 0.8333, 0.5, 0.2426], ["N", 0.0, 0.8333, 0.2426], ["N", 1.0, 0.3333, 0.2426], ["H", 0.3333, 1.0, 0.265], ["H", 0.1667, 0.1667, 0.265], ["H", 0.3333, 0.5, 0.265], ["H", 0.5, 0.8333, 0.265], ["H", 0.6667, 0.6667, 0.265], ["H", 0.6667, 0.1667, 0.265], ["H", 0.8333, 0.5, 0.265], ["H", 0.0, 0.8333, 0.265], ["H", 1.0, 0.3333, 0.265], ["O", 0.4803, 0.2948, 0.9142], ["Be", 0.0556, 0.9976, 0.7771], ["O", 0.4852, 0.7656, 0.7572], ["Be", 0.4431, 0.8301, 0.8236], ["O", 0.2514, 0.1148, 0.7109], ["Be", 0.6928, 0.5967, 0.8256], ["O", 0.748, 0.0706, 0.7963], ["Be", 0.1582, 0.2524, 0.763], ["O", 0.0773, 0.7174, 0.7219], ["La", 0.7851, 0.0637, 0.9163], ["O", 0.2241, 0.5081, 0.8577], ["Be", 0.7359, 0.2717, 0.9479], ["Be", 0.9567, 0.8698, 0.8173], ["O", 0.5359, 0.0405, 0.6566], ["Be", 0.7409, 0.3611, 0.7494], ["Be", 0.1166, 0.2297, 0.9387], ["Be", 0.3732, 0.3378, 0.8993], ["O", 0.0625, 0.8978, 0.9064], ["O", 0.4895, 0.4458, 0.9625], ["Be", 0.4522, 0.9503, 0.9045], ["O", 0.7865, 0.1138, 0.8574], ["O", 0.3706, 0.1501, 0.9597], ["Be", 0.971, 0.1335, 0.6687], ["O", 0.1828, 0.8319, 0.6592], ["Be", 0.6285, 0.2956, 0.8059], ["Be", 0.1983, 0.481, 0.7322], ["O", 0.7815, 0.8079, 0.705], ["Be", 0.9396, 0.0647, 0.7391], ["Be", 0.2121, 0.563, 0.827], ["O", 0.3284, 0.9578, 0.7416], ["O", 0.4926, 0.2538, 0.8251], ["O", 0.219, 0.1877, 0.9157], ["Be", 0.6328, 0.0011, 0.8613], ["O", 0.7593, 0.6979, 0.7604], ["O", 0.9556, 0.4501, 0.6576], ["La", 0.3129, 0.038, 0.7978], ["O", 0.6502, 0.8695, 0.9588], ["O", 0.8191, 0.1201, 0.6556], ["O", 0.562, 0.584, 0.8102], ["O", 0.0192, 0.065, 0.953], ["Be", 0.3357, 0.9766, 0.9507], ["O", 0.8092, 0.4679, 0.7228], ["Be", 0.3426, 0.1481, 0.923], ["O", 0.4436, 0.9159, 0.7973], ["O", 0.204, 0.1559, 0.7763], ["O", 0.2156, 0.7133, 0.7687], ["O", 0.6516, 0.9803, 0.7013], ["La", 0.9798, 0.6876, 0.9354], ["Be", 0.37, 0.2487, 0.844], ["Be", 0.7828, 0.9621, 0.7087], ["La", 0.707, 0.3249, 0.8738], ["La", 0.788, 0.2617, 0.6895], ["La", 0.0273, 0.6683, 0.8538], ["O", 0.8391, 0.6942, 0.8133], ["Be", 0.8582, 0.6676, 0.7794], ["O", 0.0361, 0.2938, 0.9194], ["La", 0.5853, 0.0259, 0.7497], ["O", 0.7986, 0.683, 0.9615], ["Be", 0.4815, 0.8335, 0.9496], ["O", 0.9372, 0.5891, 0.7708], ["O", 0.7647, 0.7678, 0.894], ["La", 0.4652, 0.5981, 0.856], ["O", 0.5176, 0.5029, 0.719], ["O", 0.6028, 0.8303, 0.6556], ["O", 0.2119, 0.352, 0.9609], ["O", 0.2539, 0.3952, 0.7491], ["Be", 0.9399, 0.3903, 0.8265], ["La", 0.5216, 0.7115, 0.7031], ["O", 0.6199, 0.3258, 0.7724], ["O", 0.3529, 0.6728, 0.8134], ["O", 0.019, 0.4926, 0.9555], ["Be", 0.0767, 0.6125, 0.7836], ["O", 0.1873, 0.8555, 0.9613], ["O", 0.9947, 0.199, 0.7614], ["O", 0.97, 0.2613, 0.818], ["Be", 0.5011, 0.1643, 0.6701], ["O", 0.3387, 0.9959, 0.9148], ["Be", 0.6347, 0.9792, 0.6666], ["O", 0.2808, 0.563, 0.7043], ["La", 0.7057, 0.5423, 0.6864], ["O", 0.7579, 0.3008, 0.8206], ["Be", 0.9468, 0.3042, 0.7491], ["O", 0.651, 0.3221, 0.659], ["Be", 0.7932, 0.1696, 0.8238], ["Be", 0.9625, 0.5659, 0.7373], ["Be", 0.366, 0.7537, 0.7798], ["Be", 0.3556, 0.4213, 0.9469], ["La", 0.6831, 0.8337, 0.7923], ["Be", 0.3655, 0.0807, 0.7187], ["Be", 0.2029, 0.8861, 0.895], ["O", 0.0726, 0.54, 0.8131], ["La", 0.0492, 0.9112, 0.6928], ["Be", 0.1447, 0.9794, 0.8525], ["O", 0.3806, 0.6718, 0.9614], ["O", 0.9389, 0.4269, 0.8602], ["La", 0.2274, 0.576, 0.9186], ["O", 0.9907, 0.9504, 0.7446], ["O", 0.2242, 0.9025, 0.8596], ["O", 0.8532, 0.5837, 0.8928], ["O", 0.3872, 0.4819, 0.9148], ["Be", 0.8255, 0.829, 0.7394], ["O", 0.5801, 0.0539, 0.8874], ["O", 0.9987, 0.016, 0.6556], ["Be", 0.2053, 0.8034, 0.7438], ["O", 0.8779, 0.6892, 0.6575], ["La", 0.3084, 0.3187, 0.6882], ["O", 0.3683, 0.355, 0.8655], ["O", 0.4679, 0.9636, 0.9614], ["O", 0.3717, 0.1772, 0.6571], ["O", 0.5185, 0.1614, 0.7063], ["Be", 0.511, 0.3109, 0.949], ["Be", 0.7619, 0.6372, 0.8808], ["O", 0.9332, 0.99, 0.8006], ["O", 0.1541, 0.7182, 0.9001], ["La", 0.1326, 0.6274, 0.6809], ["La", 0.6186, 0.6723, 0.935], ["O", 0.4979, 0.5073, 0.6595], ["O", 0.4577, 0.8156, 0.9147], ["O", 0.0842, 0.8871, 0.7971], ["O", 0.0432, 0.4518, 0.7358], ["O", 0.7722, 0.9504, 0.7453], ["O", 0.8262, 0.2107, 0.9617], ["O", 0.2179, 0.127, 0.8409], ["O", 0.6501, 0.3256, 0.9619], ["O", 0.9357, 0.1026, 0.7044], ["La", 0.0733, 0.2422, 0.8616], ["Be", 0.915, 0.1272, 0.7939], ["La", 0.4876, 0.4505, 0.7659], ["Be", 0.9449, 0.3408, 0.9379], ["O", 0.9804, 0.8826, 0.8521], ["Be", 0.928, 0.8903, 0.8843], ["O", 0.1165, 0.2889, 0.6591], ["O", 0.7894, 0.2502, 0.7453], ["O", 0.6634, 0.546, 0.8572], ["Be", 0.0693, 0.0364, 0.9184], ["O", 0.5549, 0.8572, 0.8461], ["O", 0.9581, 0.0407, 0.8947], ["O", 0.8036, 0.3023, 0.9179]]}, "definitions": "The barrier for holes is the channel's valence edge less the insulator's, and that for electrons is the insulator's conduction edge less the channel's. By our own rule, the glass's valence edge passes over one filled level for every 20 anions, which in oxides usually puts it 0.2 to 0.7 eV under the highest, and with nitrogen can put it further. Its conduction edge passes over up to as many empty levels that are spread over fewer than ten atoms.", "run_times": ["r²SCAN and HSE06 on the channel's crystal (4 atoms): 11 s on 16 vCPUs (Intel Xeon).", "melt, quench and vibrations of the glass with PET-MAD, 6 runs (129 atoms): 2,774 to 3,009 s each on 4 vCPUs (AMD EPYC).", "r²SCAN relaxation of the glass in the DFT code, 6 runs (129 atoms): 213 to 464 s each on 16 vCPUs (AMD EPYC, Intel Xeon).", "levels of the glass in the DFT code, once with HSE06 and twice with dielectric-dependent PBE0, 6 runs (129 atoms): 229 to 921 s each on 16 vCPUs (AMD EPYC, Intel Xeon).", "melt and quench of the insulator on the channel with PET-MAD, 10 runs (306 atoms): 874 to 2,313 s each on 16 vCPUs (AMD EPYC, Intel Xeon).", "r²SCAN relaxation of the stack in the DFT code, 10 runs (396 atoms): 317 to 1,537 s each on 16 vCPUs (AMD EPYC, Intel Xeon)."]}